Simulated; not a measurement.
{"material": "amorphous SiO₂/largely crystalline HfO₂ with an oxide layer of 75% Ca and 25% Sc", "family": "dipole layers between amorphous silica and largely crystalline hafnia", "design": {"dopant": "Ca", "codopant": "Sc", "share": 25}, "added_cations_1e14_per_cm2": {"Ca": 5.44, "Sc": 1.81}, "method": "Learned potentials made this structure. NEP89 quenched the two films, and PET-MAD relaxed them, and then, with every mass set to 25 u, melted the middle of the stack at 5000 K, held it at 3200 K for 4.5 ps, cooled it to 1400 K in 9 ps and then to 100 K, and relaxed it. r²SCAN at 500 eV (PAW, Γ point, dipole correction) then relaxed it for up to 12 steps, towards 0.12 eV/Å. Atoms tagged 0 stayed where the potentials put them, and those tagged 2 moved as one body. The undoped stacks' and crystalline oxides' values were calculated beforehand in the DFT code, with the same PAW files. A threshold shift is the vacuum step of a blank, which is the same stack with a layer of HfO₂, less this stack's.", "check_against_measurements": "This method missed its check: for six elements, differences between mean shifts were 0.32 V off, where 0.25 was allowed and predicting no change gives 0.44. That supports a large change's direction, and not its size. The other quantities are unchecked. No measured shift was compared for Ca. Measured with Sc alone, in other stacks: −0.05 V for a whole film of its oxide, with fixed charge taken out (Adachi et al., ECS Transactions 11(4), 157, 2007).", "limits": "There is no silicon channel, gate metal or fixed charge, and the layer was put at the interface by hand. The potentials have no explicit long-range electrostatics. PET-MAD's energies favour large dipoles more than r²SCAN's do, so it probably exaggerates differences between layers. The slab's free faces can set its gap. The melt's height is fixed by an assumed volume for each oxide, which the added thickness mostly repeats.", "note": "This is one small glass. Its step scatters from glass to glass by 0.6 to 1.2 V, depending on the layer, so only the mean of many is a prediction. A state's shares are as the DFT code divides it among the atoms, and another division would give other shares.", "zero_of_the_shifts": "The blank only adds HfO₂ to HfO₂, which should shift nothing, yet its vacuum step lies 0.26 ± 0.05 V from that of the stack with no layer, for an unknown cause. So the zero of these shifts is unsure by about that much, and those from the blank were mostly more negative than the measured ones.", "threshold_shift_of_all_cells_V": {"mean": -0.64, "standard_error": 0.078, "cells": 128, "mean_from_the_stack_with_no_layer": -0.376}, "r2SCAN": {"vacuum_step_hafnia_less_silica_eV": -1.401, "slab_gap_eV": 3.408, "highest_filled_state_shares": {"Si": 0.06, "O": 0.94, "Hf": 0.0, "Ca": 0.0, "Sc": 0.0}, "lowest_empty_state_shares": {"Si": 0.0, "O": 0.39, "Hf": 0.6, "Ca": 0.0, "Sc": 0.0}, "threshold_shift_V": 0.153, "largest_force_left_eV_per_angstrom": 0.064, "dopants": {"Ca": {"effective_coordination_number": 4.6, "oxygen_bond_angstrom": 2.325, "share_of_its_oxygens_on_Si": 0.58, "share_of_its_oxygens_on_Hf": 0.62}, "Sc": {"effective_coordination_number": 5.43, "oxygen_bond_angstrom": 2.111, "share_of_its_oxygens_on_Si": 0.42, "share_of_its_oxygens_on_Hf": 0.92}}, "Si_O_Si_bridges": 40, "oxygens_on_one_Si": 16, "O_O_bonds": 0}, "structure_from_the_learned_potentials": {"cell_angstrom": [10.5, 10.5, 28.0], "elements": "Si O O O O O O Si O Si O O Si O Si Si O O O O O O O Si O Si Si Si O Si O O Si O Si O O O Si Si O O O O O O Si Si O O O O O O Si Si O O O O O Si Si O O O O Si O Si O Si Hf O O Hf O O Hf Hf Hf O O Hf O O Hf O O O O O O Hf Hf O O Hf O O O O O O O O Hf O O Hf O O Hf Hf O O Hf O O O O O O Hf O Hf O O O Hf O O O Hf Hf Hf Hf O O O O O Hf Hf O Ca O O O Ca Ca Ca Ca Ca O Sc O O Sc O O", "tags": "11101010101011101001100101010110001111101001011000011100110100110100000121111222111222112121221211121112111222122122121122212111121221212121222211111111111111111", "positions_angstrom": [[8.669, 3.156, 11.1], [2.405, 10.407, 11.394], [2.204, 4.608, 10.669], [4.388, 4.452, 5.892], [3.936, 9.242, 9.617], [7.135, 4.186, 5.825], [1.719, 2.453, 11.958], [8.097, 5.47, 6.201], [4.289, 0.291, 15.57], [2.338, 1.19, 5.637], [6.507, 1.01, 9.595], [5.652, 2.505, 7.27], [3.866, 7.866, 8.561], [7.272, 6.546, 9.685], [10.388, 6.714, 12.374], [0.326, 8.301, 8.262], [7.69, 8.939, 10.822], [5.387, 7.601, 7.87], [7.51, 8.94, 6.803], [6.016, 0.391, 13.266], [3.632, 5.992, 12.344], [2.685, 3.723, 7.604], [7.8, 0.941, 7.394], [1.119, 3.414, 10.782], [9.202, 10.196, 5.248], [4.592, 0.103, 13.975], [0.176, 9.542, 5.579], [2.669, 6.131, 11.036], [9.549, 5.746, 5.5], [2.081, 0.967, 12.592], [9.211, 6.626, 11.271], [5.148, 8.707, 5.608], [6.307, 1.23, 8.041], [0.181, 9.492, 7.193], [2.569, 10.164, 9.795], [7.687, 4.602, 15.414], [9.433, 8.177, 9.129], [3.47, 6.752, 9.771], [7.364, 5.11, 8.937], [5.132, 10.328, 5.864], [8.96, 1.574, 10.956], [1.743, 5.409, 5.664], [5.978, 4.854, 8.106], [10.137, 3.921, 11.124], [0.517, 6.892, 7.471], [3.044, 1.221, 9.331], [6.755, 5.949, 15.286], [0.481, 6.482, 5.897], [0.49, 7.967, 5.112], [2.345, 2.781, 5.179], [3.814, 0.568, 5.319], [2.726, 8.139, 7.544], [1.204, 9.314, 9.386], [1.291, 6.897, 11.545], [2.765, 4.144, 6.034], [6.256, 7.944, 6.539], [7.77, 3.892, 9.933], [7.524, 7.168, 14.431], [8.501, 5.274, 7.776], [3.569, 1.275, 13.289], [6.557, 0.323, 5.202], [7.849, 10.387, 6.132], [8.879, 8.054, 14.544], [9.879, 8.04, 13.227], [1.267, 0.123, 5.007], [1.019, 2.722, 9.314], [5.297, 0.058, 7.49], [2.272, 2.344, 8.35], [1.971, 1.234, 7.22], [5.749, 4.013, 6.716], [7.004, 6.656, 5.921], [8.374, 7.584, 10.273], [10.079, 2.371, 22.558], [4.944, 0.977, 18.483], [7.42, 4.141, 19.312], [0.376, 5.875, 18.919], [7.494, 2.235, 17.245], [3.681, 4.12, 22.984], [2.239, 7.618, 21.463], [4.83, 5.868, 22.551], [0.952, 5.761, 15.286], [9.997, 1.876, 17.581], [2.646, 4.804, 14.982], [10.078, 5.87, 22.566], [6.079, 5.869, 20.966], [6.121, 0.618, 22.932], [1.048, 2.433, 18.801], [2.072, 4.158, 19.298], [8.93, 7.621, 22.993], [2.01, 9.345, 17.152], [8.933, 0.627, 22.992], [1.832, 0.534, 19.286], [8.931, 4.119, 22.988], [4.828, 9.365, 22.556], [0.729, 9.279, 18.84], [0.829, 9.363, 20.981], [5.316, 3.941, 17.971], [3.807, 7.191, 14.101], [8.025, 3.314, 12.577], [0.872, 4.122, 22.931], [7.073, 7.673, 19.212], [4.325, 9.133, 18.282], [9.103, 5.797, 17.81], [3.357, 9.367, 21.169], [9.891, 9.696, 17.397], [9.933, 7.726, 19.098], [3.225, 7.589, 17.668], [8.608, 2.371, 21.169], [0.873, 0.62, 22.931], [7.494, 7.62, 21.459], [8.85, 1.855, 14.963], [3.681, 7.618, 22.983], [10.08, 9.369, 22.568], [6.152, 5.732, 18.694], [8.608, 9.372, 21.182], [3.353, 5.868, 21.167], [8.933, 3.786, 17.359], [0.836, 2.369, 20.975], [1.856, 7.401, 14.44], [7.354, 0.637, 19.415], [0.827, 5.873, 20.979], [3.36, 2.367, 21.174], [6.122, 4.125, 22.931], [6.284, 2.419, 18.824], [3.682, 0.616, 22.987], [6.189, 9.578, 18.829], [2.453, 2.175, 17.318], [7.299, 9.571, 17.187], [1.571, 6.136, 17.243], [7.496, 0.621, 21.464], [1.937, 7.658, 19.343], [8.606, 5.871, 21.178], [6.121, 7.615, 22.927], [8.636, 0.604, 16.576], [7.492, 4.121, 21.459], [3.41, 0.411, 17.357], [4.828, 2.368, 22.563], [10.141, 3.948, 18.966], [6.082, 2.375, 20.981], [9.795, 7.427, 15.746], [0.872, 7.62, 22.941], [6.082, 9.364, 20.974], [2.243, 4.118, 21.458], [2.245, 0.617, 21.46], [6.691, 6.47, 16.845], [0.835, 9.337, 15.098], [4.274, 6.211, 18.566], [4.14, 7.479, 15.971], [10.369, 5.481, 13.461], [8.74, 0.058, 9.446], [8.285, 0.733, 13.111], [3.272, 4.333, 17.309], [3.954, 3.952, 13.454], [5.66, 9.982, 11.05], [1.009, 0.437, 13.613], [9.034, 3.736, 14.242], [5.384, 5.66, 14.457], [8.743, 9.655, 14.822], [8.584, 7.779, 17.586], [4.187, 9.074, 13.488], [10.291, 4.167, 15.883]]}, "structure_after_r2SCAN": {"cell_angstrom": [10.5, 10.5, 28.0], "elements": "Si O O O O O O Si O Si O O Si O Si Si O O O O O O O Si O Si Si Si O Si O O Si O Si O O O Si Si O O O O O O Si Si O O O O O O Si Si O O O O O Si Si O O O O Si O Si O Si Hf O O Hf O O Hf Hf Hf O O Hf O O Hf O O O O O O Hf Hf O O Hf O O O O O O O O Hf O O Hf O O Hf Hf O O Hf O O O O O O Hf O Hf O O O Hf O O O Hf Hf Hf Hf O O O O O Hf Hf O Ca O O O Ca Ca Ca Ca Ca O Sc O O Sc O O", "tags": "11101010101011101001100101010110001111101001011000011100110100110100000121111222111222112121221211121112111222122122121122212111121221212121222211111111111111111", "positions_angstrom": [[8.752, 3.303, 11.063], [2.349, 10.462, 11.393], [2.296, 4.69, 10.643], [4.388, 4.452, 5.892], [3.921, 9.249, 9.634], [7.135, 4.186, 5.825], [1.757, 2.555, 11.868], [8.097, 5.47, 6.201], [4.571, 0.657, 15.355], [2.338, 1.19, 5.637], [6.533, 1.04, 9.591], [5.652, 2.505, 7.27], [3.87, 7.938, 8.493], [7.277, 6.58, 9.687], [10.557, 6.955, 12.202], [0.326, 8.301, 8.262], [7.708, 8.994, 10.772], [5.387, 7.601, 7.87], [7.51, 8.94, 6.803], [6.282, 0.666, 13.117], [3.824, 6.202, 12.165], [2.685, 3.723, 7.604], [7.8, 0.941, 7.394], [1.179, 3.527, 10.721], [9.202, 10.196, 5.248], [4.852, 0.38, 13.776], [0.176, 9.542, 5.579], [2.782, 6.222, 10.908], [9.549, 5.746, 5.5], [2.262, 1.144, 12.52], [9.286, 6.732, 11.231], [5.148, 8.707, 5.608], [6.307, 1.23, 8.041], [0.181, 9.492, 7.193], [2.556, 10.174, 9.806], [8.086, 5.015, 15.257], [9.413, 8.202, 9.075], [3.513, 6.735, 9.578], [7.357, 5.154, 8.927], [5.132, 10.328, 5.864], [9.045, 1.727, 10.897], [1.743, 5.409, 5.664], [5.978, 4.854, 8.106], [10.212, 4.084, 11.069], [0.517, 6.892, 7.471], [3.034, 1.234, 9.333], [7.122, 6.333, 15.094], [0.481, 6.482, 5.897], [0.49, 7.967, 5.112], [2.345, 2.781, 5.179], [3.814, 0.568, 5.319], [2.752, 8.27, 7.466], [1.202, 9.305, 9.389], [1.427, 7.053, 11.332], [2.765, 4.144, 6.034], [6.256, 7.944, 6.539], [7.764, 3.96, 9.939], [7.846, 7.531, 14.193], [8.501, 5.274, 7.776], [3.834, 1.469, 12.98], [6.557, 0.323, 5.202], [7.849, 10.387, 6.132], [9.199, 8.417, 14.317], [10.142, 8.35, 12.969], [1.267, 0.123, 5.007], [1.024, 2.791, 9.282], [5.297, 0.058, 7.49], [2.272, 2.344, 8.35], [1.971, 1.234, 7.22], [5.749, 4.013, 6.716], [7.004, 6.656, 5.921], [8.38, 7.636, 10.24], [10.553, 2.889, 22.35], [5.393, 1.462, 18.245], [7.877, 4.635, 19.102], [0.82, 6.376, 18.729], [7.921, 2.727, 17.066], [4.155, 4.638, 22.777], [2.713, 8.137, 21.255], [5.304, 6.386, 22.343], [1.288, 6.152, 15.114], [10.418, 2.332, 17.468], [3.039, 5.284, 14.769], [10.552, 6.388, 22.359], [6.553, 6.387, 20.758], [6.595, 1.136, 22.724], [1.514, 2.948, 18.596], [2.54, 4.677, 19.089], [9.404, 8.14, 22.785], [2.435, 9.804, 16.993], [9.407, 1.145, 22.785], [2.313, 1.039, 19.066], [9.405, 4.637, 22.78], [5.302, 9.884, 22.349], [1.17, 9.77, 18.656], [1.303, 9.882, 20.773], [5.754, 4.451, 17.782], [4.069, 7.45, 13.908], [8.177, 3.509, 12.559], [1.346, 4.64, 22.723], [7.526, 8.176, 19.002], [4.774, 9.62, 18.045], [9.54, 6.286, 17.627], [3.831, 9.885, 20.961], [10.336, 10.125, 17.175], [10.377, 8.222, 18.904], [3.668, 8.076, 17.479], [9.082, 2.89, 20.961], [1.347, 1.138, 22.723], [7.968, 8.139, 21.252], [9.255, 2.216, 14.813], [4.155, 8.136, 22.776], [10.554, 9.888, 22.36], [6.596, 6.236, 18.503], [9.082, 9.891, 20.974], [3.827, 6.387, 20.96], [9.352, 4.269, 17.217], [1.31, 2.887, 20.768], [2.144, 7.773, 14.213], [7.809, 1.147, 19.207], [1.301, 6.391, 20.771], [3.834, 2.886, 20.966], [6.596, 4.643, 22.724], [6.704, 2.919, 18.622], [4.156, 1.135, 22.78], [6.622, 10.088, 18.629], [2.913, 2.698, 17.117], [7.728, 10.054, 17.01], [1.973, 6.626, 17.033], [7.97, 1.14, 21.257], [2.38, 8.158, 19.145], [9.08, 6.39, 20.97], [6.595, 8.133, 22.719], [9.071, 1.082, 16.448], [7.966, 4.64, 21.251], [3.803, 0.896, 17.18], [5.302, 2.887, 22.356], [10.608, 4.452, 18.789], [6.556, 2.893, 20.773], [10.13, 7.783, 15.514], [1.346, 8.139, 22.733], [6.556, 9.883, 20.766], [2.717, 4.636, 21.251], [2.719, 1.136, 21.252], [7.084, 6.922, 16.632], [1.137, 9.64, 15.071], [4.726, 6.723, 18.395], [4.462, 7.824, 15.745], [10.643, 5.779, 13.34], [8.779, 0.126, 9.458], [8.468, 1.052, 13.059], [3.733, 4.862, 17.084], [4.377, 4.285, 13.319], [5.707, 10.026, 11.051], [1.352, 0.761, 13.734], [9.386, 4.077, 14.069], [5.743, 5.98, 14.29], [9.08, 9.993, 14.656], [9.02, 8.266, 17.384], [4.5, 9.338, 13.265], [10.681, 4.538, 15.717]]}, "run_times": ["melt and quench of 2 cells with the learned potential PET-MAD, 64 runs (161 atoms): 2,062 to 7,058 s each on 4 vCPUs (AMD EPYC, Intel Xeon).", "r²SCAN relaxation, 128 runs (161 atoms): 92 to 856 s each on 16 vCPUs (AMD EPYC, Intel Xeon).", "HSE06 single point, 4 runs (161 atoms): 427 to 442 s each on 16 vCPUs (AMD EPYC)."]}